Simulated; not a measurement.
{"formula": "BaYOsO6", "space_group": "P312", "property": "band gap", "method": {"name": "HSE06, without phonons or spin–orbit coupling", "program": "dft", "known_error": "In our one test on a magnet of a 4d or 5d metal HSE06's gap was about 2 eV wider than the measured one, and in 44 magnetic insulators of 3d metals it missed by 0.7 eV on average."}, "notes": ["The least direct gap is taken within one spin.", "HSE06's band edges were sought on its k-mesh, at points where the ground state's bands lie at or near their edges, and where its own levels pointed to a narrower gap. So a place that symmetry doesn't fix is usually taken from those bands, and is only rough.", "HSE06 with spin–orbit coupling isn't set up here for magnets.", "Spin–orbit coupling, which is left out, may change this gap.", "An atomic sphere holds only a third to three quarters of a 4d or 5d ion's spin.", "Coordinates of k are in the reciprocal axes of the conventional cell.", "The remaining notes are on the crystal's structure and ground state.", "The ground state's two gaps alone don't show whether spin–orbit coupling has inverted the bands.", "The magnetic orders were compared without spin–orbit coupling, which is strong on Os, and can change which is lowest.", "r²SCAN can choose the wrong magnetic order, or give one to a crystal that really has none."], "caution": "Some of these results are doubtful; see the notes after them.", "structure": {"cell": {"a": 5.57, "c": 5.55}, "sites": [["Ba", "1a", 0, 0, 0], ["Y", "1d", "1/3", "2/3", 0.5], ["Os", "1f", "2/3", "1/3", 0.5], ["O", "6l", 0.4002, 0.0464, 0.6954]], "relaxed_in": "r²SCAN", "starting_structure": "a calculated one from the Alexandria database"}, "values": {"band_gap_eV": 1.29, "gap_type": "indirect", "valence_top_at": "L", "conduction_bottom_at": "Γ", "least_direct_gap_eV": 1.45, "least_direct_gap_at": "near k = (0.27, −0.07, 0.15)", "band_gap_with_spin_orbit_eV": null, "sizes_of_the_largest_moments_within_atomic_spheres_μB": {"Os": 0.42}}, "ground_state": {"method": "r²SCAN", "program": "dft", "energy_above_hull_meV_per_atom": 89, "band_gap_eV": 0.13, "band_gap_with_spin_orbit_eV": 0.07, "magnetic_order": "ferromagnetic"}, "notes_on_the_results": {"notes": ["Both edges belong to the majority spin.", "HSE06 can hold up moments and open a false gap in a compound of a 4d or 5d metal that is really a metal, as many ruthenates and molybdates are.", "The remaining notes are on the crystal's structure and ground state.", "A distortion to a lower symmetry strains the crystal by up to 0.6% and shifts atoms by up to 0.05 Å, which is averaged out in the structure that is given."]}, "run_times": {"this_property": ["HSE06 single point with band energies, 3 runs (9 atoms, 45 k-points, spin-polarised): from 21 s (bands at 15 k-points) to 1.8 min (bands at 14 k-points) on 16 vCPUs, summing to 2.9 min."]}}